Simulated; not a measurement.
{"formula": "HfZn2", "space_group": "Fd-3m", "property": "relaxed structure and ground state", "method": {"name": "PBE0", "program": "dft", "in_general": "The crystal is relaxed with density functional theory in a plane-wave PAW code, using PBE0, a hybrid functional with a quarter of exact exchange, with spin. DFT starts from a learned potential's guess (PET-MAD or PET-OMat) where that lies near the starting structure, and from the starting structure too where the guess goes far. A few collinear magnetic orders are tried wherever a moment survives, and the relaxation keeps the starting symmetry unless such an order lowers it. All this is at 0 K, for perfectly ordered crystals, without zero-point energy, spin–orbit coupling, a Hubbard U or long-range dispersion forces. Here r²SCAN relaxes each crystal first and searches its magnetic orders. PBE0 then relaxes it again on a coarser k-mesh, and its energy is corrected to the usual mesh by the change that r²SCAN shows between the two. In HSE06, where we tested it, that leaves an error of about 2 meV per atom in an insulator, and up to 20 in a metal. Where both functionals give a crystal no moments and a gap of over 0.15 eV, and r²SCAN shows that the coarser mesh displaces its structure, that is corrected in the same way.", "caveats": ["In a magnetic alloy or element, PBE0 has several states of the d orbitals, and one of lower symmetry may lie below this one. In our tests in HSE06 one did in four of eight such metals, by 0.04 to 0.21 eV per atom. Opposed spins can themselves lower the symmetry and reach such a state, so the difference between the two orders may be off by as much."]}, "notes": ["In a magnetic alloy or element, PBE0 has several states of the d orbitals, and one of lower symmetry may lie below this one. In our tests in HSE06 one did in four of eight such metals, by 0.04 to 0.21 eV per atom. Opposed spins can themselves lower the symmetry and reach such a state, so the difference between the two orders may be off by as much.", "PBE0 began from r²SCAN's result, and ran on a coarser k-mesh. Its energy is corrected to the usual mesh by the change that r²SCAN shows between the two, which in a metal leaves it uncertain by 5 to 20 meV per atom."], "structure": {"origin_choice": 2, "cell": {"a": 7.347}, "sites": [["Hf", "8a", 0.125, 0.125, 0.125], ["Zn", "16d", 0.5, 0.5, 0.5]], "relaxed_in": "PBE0", "starting_structure": "a measured one from the Crystallography Open Database", "before_relaxation": {"space_group": "Fd-3m", "origin_choice": 2, "cell": {"a": 7.32}, "sites": [["Hf", "8a", 0.125, 0.125, 0.125], ["Zn", "16d", 0.5, 0.5, 0.5]]}}, "values": {"volume_Å3_per_atom": 16.53, "density_g_per_cm3": 10.36, "formation_energy_eV_per_atom": -0.234, "band_gap_eV": 0.0, "magnetic_order": "ferromagnetic", "net_spin_moment_μB_per_formula_unit": 0.97, "largest_atomic_spin_moment_μB": 0.57}, "measured": ["Measured at an unlisted temperature: a = 7.320 Å (Zeitschrift für Naturforschung B 36, 1547, 1981; COD 7221109). The relaxed volume is 1.1% larger."], "notes_on_the_results": {"notes": ["Relaxed HfZn₂: space group Fd-3m, 6 atoms in the primitive cell, 16.53 Å³ per atom, 10.36 g/cm³", "Neighbours: Hf has 12 Zn at 3.05 Å and 4 Hf at 3.18 Å. Zn has 6 Zn at 2.60 Å and 6 Hf at 3.05 Å [icosahedron].", "Formation energy: −0.234 eV per atom, from hcp Hf (space group P6_3/mmc) and hcp Zn (space group P6_3/mmc).", "Magnetism: undecided, since PBE0 can't rank its best parallel and opposed orders. The results here are for the one that is ferromagnetic, with a net moment of 0.97 μB per formula unit (μ₀M = 0.228 T). The moments within atomic spheres, whose radii are about 0.4 of each atom's shortest bond and so grow with it, are Hf 0.57 μB. r²SCAN searched the magnetic orders from seven collinear starts, and its best with opposed spins was then relaxed in PBE0 too. In PBE0 that lies 47 meV per Hf above parallel spins, give or take 60 on these k-meshes, which is too little to rank them. In r²SCAN itself, the best order with opposed spins lies 40 meV per Hf above parallel spins.", "r²SCAN had relaxed the crystal to 16.12 Å³ per atom.", "Band gap (PBE0): none, so it is a metal."]}, "run_times": {"this_calculation": ["r²SCAN single point, 13 runs: from 7 s (6 atoms, 7×7×7 k-mesh, light settings) to 65 s (12 atoms, 64 k-points, spin-polarised) on 4 vCPUs (Intel Xeon), summing to 6.8 min.", "r²SCAN single point, 4 runs (spin-polarised): from 19 s (24 atoms, 108 k-points, light settings) to 58 s (24 atoms, 240 k-points) on 16 vCPUs (AMD EPYC), summing to 2.2 min.", "r²SCAN relaxation (6 atoms, 432 k-points, spin-polarised, 4 steps): 55 s on 4 vCPUs (Intel Xeon).", "r²SCAN relaxation, 2 runs (spin-polarised): 42 s (12 atoms, 196 k-points, 7 steps) and 2.8 min (24 atoms, 108 k-points, 6 steps) on 16 vCPUs (AMD EPYC).", "PBE0 single point, 2 runs (spin-polarised): 32 s (6 atoms, 128 k-points) and 4.5 min (12 atoms, 64 k-points) on 16 vCPUs (AMD EPYC).", "PBE0 relaxation, 2 runs (spin-polarised): 74 s (6 atoms, 128 k-points, 4 steps) and 13 min (12 atoms, 64 k-points, 5 steps) on 16 vCPUs (AMD EPYC).", "Together these used 7.3 vCPU-hours."]}}